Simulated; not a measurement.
{"formula": "Mg5Ir", "space_group": "C2/m", "property": "relaxed structure and formation energy", "method": {"name": "r²SCAN", "program": "our DFT code", "known_error": "On alloys and other crystals with few anions or none in our tests, it missed measured formation enthalpies by 0.05 eV per atom and volumes by 1.5% on average. Its competing phases and elements may have used any of our builds. Put on one zero, their energies agreed within 0.13 meV per atom in nine of ten, but about one magnetic run in fifty ended in another state."}, "notes": ["A learned potential took the relaxation's first steps, and DFT finished it. No distortion of lower symmetry was looked for, except any that an order of spins or orbitals brings, so the crystal may be unstable against one.", "The values with spin–orbit coupling rest on a further run, with no atom moved. All the others leave it out. In our tests on six compounds, our DFT code and VASP differed by 0.01 eV per atom on average in the coupling's effect on the formation energy.", "The hull is built from a list of measured and predicted phases of these elements, in the same method. Most of those were relaxed by a learned potential and then loosely by DFT, which in a few left the potential's cell as it was.", "In our tests the cohesive energies of 22 transition metals missed by 0.4 eV per atom on average, and a compound carries its elements' errors in proportion.", "The states at the Fermi level are averaged over about 0.1 eV.", "A label such as Mg1 counts that element's sites, in the structure's order.", "The formation energy is relative to hcp Mg and fcc Ir."], "structure": {"cell": {"a": 10.57, "b": 3.22, "c": 7.29, "beta": 110.69}, "sites": [["Mg", "2a", 0, 0, 0], ["Mg", "4i", 0.3393, 0, 0.2082], ["Mg", "4i", 0.356, 0, 0.6409], ["Ir", "2c", 0, 0, 0.5]], "relaxed_in": "r²SCAN", "before_relaxation": {"source": "a calculated one from the Alexandria database", "space_group": "C2/m", "cell": {"a": 10.618, "b": 3.217, "c": 7.472, "beta": 111.35}, "sites": [["Mg", "2a", 0, 0, 0], ["Mg", "4i", 0.3382, 0, 0.2093], ["Mg", "4i", 0.3567, 0, 0.6407], ["Ir", "2c", 0, 0, 0.5]]}}, "values": {"formation_energy_eV_per_atom": -0.183, "energy_above_hull_meV_per_atom": 77, "cohesive_energy_eV_per_atom": 2.8, "band_gap_eV": 0.0, "states_at_fermi_level_per_eV_per_atom": 0.3, "unenhanced_sommerfeld_coefficient_mJ_per_K2_per_mol_of_atoms": 0.7, "density_g_per_cm3": 4.49, "volume_Å3_per_atom": 19.34, "magnetic_order": "none", "formation_energy_with_spin_orbit_eV_per_atom": -0.172, "band_gap_with_spin_orbit_eV": 0.0, "states_at_fermi_level_with_spin_orbit_per_eV_per_atom": 0.3, "dimensions_of_bonding": 3, "is_polar": false, "nearest_neighbours_Å": {"Mg–Ir": 2.66, "Mg–Mg": 2.93}, "neighbours": {"Mg1": "12 Mg at 2.99 to 3.36 Å", "Mg2": "2 Ir at 2.73 Å (72° apart) and 11 Mg at 3.01 to 3.36 Å", "Mg3": "2 Ir at 2.66 Å (75° apart) and 10 Mg at 2.93 to 3.22 Å", "Ir": "8 Mg (4 at 2.66 and 4 at 2.73 Å) [cube]"}, "shortest_distances_of_other_pairs_Å": {"Ir–Ir": 3.22}, "lowest_mixture_of_other_formulas": [{"formula": "Mg44Ir7", "space_group": "F-43m", "share_of_atoms": 0.739, "formation_energy_eV_per_atom": -0.228, "structure_is_from": "the Materials Project"}, {"formula": "Mg3Ir", "space_group": "P6_3cm", "share_of_atoms": 0.261, "formation_energy_eV_per_atom": -0.35, "structure_is_from": "the Materials Project"}], "energy_above_that_mixture_meV_per_atom": 77}, "notes_on_the_results": {"notes": ["Another structure of this formula, one built by analogy with a form of Ca₅Ir, in space group Pnma, lies 9 meV per atom above the crystal.", "No lower state came from starting with parallel or opposed spins."]}, "run_times": {"relaxation_and_ground_state": ["The learned potential PET-MAD, first guess at the structure, which DFT may not use (6 atoms): 13 s on 4 vCPUs (AMD EPYC).", "Our DFT code, r²SCAN single point, 6 runs (6 atoms): from 5 s (288 k-points, light settings) to 13 s (288 k-points, spin-polarised, light settings) on 4 vCPUs (AMD EPYC), summing to 56 s.", "Our DFT code, r²SCAN single point, 4 runs (12 atoms, 144 k-points, spin-polarised, light settings): 6 to 9 s each on 16 vCPUs (AMD EPYC), summing to 28 s.", "Our DFT code, r²SCAN relaxation (6 atoms, 400 k-points, 5 steps): 7 s on 16 vCPUs (AMD EPYC).", "Our DFT code, r²SCAN single point with band energies (6 atoms, 432 k-points, bands at 516 k-points): 9 s on 16 vCPUs (AMD EPYC).", "Our DFT code, r²SCAN single point with density of states (6 atoms, 180 k-points, 1,440-point k-mesh for the density of states): 8 s on 16 vCPUs (AMD EPYC).", "Our DFT code, r²SCAN+SOC single point with density of states (6 atoms, 180 k-points, 1,440-point k-mesh for the density of states): 19 s on 16 vCPUs (AMD EPYC).", "Together these used 24 vCPU-minutes."]}}